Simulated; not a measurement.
{"formula": "La4RhCu3", "space_group": "Pmm2", "property": "magnetic ground state among collinear orders", "method": {"name": "r²SCAN", "program": "dft", "known_error": "On metals with no moment on V to Ni or in an f shell in our tests, it told rightly whether a magnet has a net moment or is an antiferromagnet in 4 of 7, gave moments to 7 of 18 that have no magnetic order, and made weak magnets' moments several times too large. Its competing phases and elements may have used any of our builds. Put on one zero, their energies agreed within 0.13 meV per atom in nine of ten, but about one magnetic run in fifty ended in another state."}, "notes": ["The moments are spins alone, and a site's is that within a sphere whose radius is about 0.4 of its atom's shortest bond.", "A label such as La2 counts that element's sites, in the structure's order."], "caution": "Some of these results are doubtful; see the notes after them.", "structure": {"cell": {"a": 4.038, "b": 4.565, "c": 10.738}, "sites": [["La", "1a", 0, 0, 0], ["La", "1b", 0, 0.5, 0.2893], ["La", "1c", 0.5, 0, 0.5218], ["La", "1d", 0.5, 0.5, 0.7898], ["Rh", "1a", 0, 0, 0.7398], ["Cu", "1b", 0, 0.5, 0.5855], ["Cu", "1c", 0.5, 0, 0.2091], ["Cu", "1d", 0.5, 0.5, 0.0839]], "relaxed_in": "r²SCAN", "starting_structure": "a calculated one from the Alexandria database"}, "values": {"magnetic_order": "ferromagnetic", "kind_of_order_is_decided_in_this_method": false, "net_moment_μB_per_formula_unit": 0.44, "magnetisation_T": 0.026, "site_moments_μB": {"La2": 0.07, "La3": 0.07}, "spin_polarisation_at_fermi_level_percent": -5, "list_of_orders": [{"order": "parallel spins", "energy_meV_per_magnetic_atom": 0}, {"order": "no moments", "energy_meV_per_magnetic_atom": 9.3}]}, "ground_state": {"method": "r²SCAN", "program": "dft", "energy_above_hull_meV_per_atom": 33}, "notes_on_the_results": {"notes": ["By their coarse meshes of k-points, the list's energies can be several meV off.", "The polarisation is averaged over about 0.1 eV, and is negative since it favours the minority spin.", "The magnetic order is undecided, since a rougher run with opposed spins, which are slight within the atomic spheres, ended near or below parallel spins and wasn't followed up. The values are for the lowest of the other states. DFT often gives a metal weak moments that the real one lacks, so this one's may not be real.", "No state is clearly lower than this one, of those found from seven collinear starts. The list's distances and energies, per magnetic atom, are from rougher runs with fewer k-points, on the structure relaxed from parallel spins. With the two compared states relaxed and with the full k-points, the best other state lies 4.0 meV per magnetic atom higher. One rougher run, whose opposed spins are slight within the atomic spheres, ended 0.9 meV per magnetic atom above parallel spins, and isn't counted among the other states. So parallel spins may lead by less or not at all. The atoms that count as magnetic here are half of the La."]}}